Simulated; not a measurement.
{"formula": "LaV3O9", "space_group": "P2_1/m", "property": "point defect", "of": {"defect": "Si on V's site", "site": ["V", "2e", 0.7358, 0.25, 0.3487]}, "method": {"name": "HSE06 supercell at one k-point, with the atoms held where r²SCAN left them after a search in PBEsol, and corrected for its size", "program": "VASP 6.6.1, with our DFT code for the band gap and the permittivities, and pydefect 0.10.1 for the correction", "known_error": "Only two deep acceptors' levels were checked, which were 0.06 and 0.13 eV deeper than measured."}, "notes": ["The remaining notes are on the crystal's structure and ground state.", "In our tests on thirteen oxides of pentavalent V, the gap in r²SCAN was from 13% narrower than the measured one to 30% wider, and more often wider."], "caution": "Some of these results are doubtful; see the notes after them.", "structure": {"cell": {"a": 4.974, "b": 9.489, "c": 7.44, "beta": 100.25}, "sites": [["La", "2e", 0.0784, 0.25, 0.0009], ["V", "2e", 0.7358, 0.25, 0.3487], ["V", "4f", 0.4441, 0.5725, 0.3011], ["O", "2e", 0.0654, 0.25, 0.3532], ["O", "2e", 0.6141, 0.25, 0.125], ["O", "2e", 0.7165, 0.25, 0.723], ["O", "4f", 0.2227, 0.0089, 0.1442], ["O", "4f", 0.2817, 0.1096, 0.7815], ["O", "4f", 0.3883, 0.5926, 0.5598]], "relaxed_in": "r²SCAN", "starting_structure": "a calculated one from the Materials Project"}, "values": {"stable_charges": null, "transition_levels": null}, "ground_state": {"method": "r²SCAN", "program": "our DFT code", "energy_above_hull_meV_per_atom": 14, "magnetic_order": "none"}, "notes_on_the_results": {"notes": ["Charges from +3 to −1 were calculated, in a supercell of 78 atoms whose images lie 9.5 Å apart. There, at one mean-value k-point, away from Γ, VASP relaxed 15 defect structures with PBEsol, and then, with r²SCAN, the best at each charge that the defect held. A relaxation stops, often at its first step in the second functional, once it is predicted to gain under 4 meV more in the first or 8 meV in the second, and that gain is counted. One that runs out of steps may have up to 50 meV left. The size correction (after Kumagai and Oba) uses a static permittivity of 10 to 20 by axis. Of two sites it is on the one that is lowest at a charge of −1, by 0.47 eV in PBEsol. Its other charges were started only there, and on another site its levels may differ.", "VASP then ran HSE06 on five of the defect's structures and on the perfect cell, with the atoms held. Those are the states that were stable in r²SCAN or might become so, and the hybrid hasn't tested any other charge. The valence-band top is the perfect cell's highest level, moved by r²SCAN's step from its k-point to the true top, and the gap of 4.2 eV is HSE06's by our DFT code.", "Its levels in HSE06 aren't settled, since not every run finished soundly.", "Counting from the valence-band top, the study from r²SCAN's energies, in the same gap, has (+1/0) at 1.05 eV; (0/−1) at 1.41 eV.", "These further numbers aren't settled. By HSE06's own states, at +1, 0 and −1, (+1/0) lies 1.42 eV above the valence-band top, and (0/−1) lies 1.46 eV above the valence-band top."]}, "run_times": {"this_property": ["Our DFT code, r²SCAN single point (26 atoms, 24 k-points): 10 s on 4 vCPUs (AMD EPYC).", "Our DFT code, HSE06 single point with band energies (26 atoms, 24 k-points, bands at 3 k-points): 2.2 min on 16 vCPUs (AMD EPYC).", "Our DFT code, r²SCAN single point with band energies (26 atoms, 63 k-points, bands at 4 k-points): 9 s on 16 vCPUs (AMD EPYC).", "Our DFT code, r²SCAN DFPT Γ-point phonons, permittivity and Born charges with their ground state (26 atoms, 48 k-points, further k-points of its own for the field's response): 98 s on 16 vCPUs (AMD EPYC).", "pydefect, finite-size charge corrections, 18 runs: 1 to 4 s each on 4 vCPUs (AMD EPYC), summing to 46 s.", "Its runs, timed or not, include those on the perfect crystal, and the semilocal search for the defect's structures."]}}